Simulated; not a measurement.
{"formula": "MnPt9Sb2", "space_group": "P4/mmm", "property": "magnetic ground state among collinear orders", "method": {"name": "r²SCAN", "program": "dft", "known_error": "On metals of V to Ni other than oxides and halides in our tests, it told rightly whether a magnet has a net moment or is an antiferromagnet in 82 of 96, made strong magnets' net moments 14% too large on average, and gave moments to 13 of 22 that have no magnetic order. Its competing phases and elements may have used any of our builds. Put on one zero, their energies agreed within 0.13 meV per atom in nine of ten, but about one magnetic run in fifty ended in another state."}, "notes": ["The moments are spins alone, and a site's is that within a sphere whose radius is about 0.4 of its atom's shortest bond.", "A label such as Pt1 counts that element's sites, in the structure's order.", "The values with spin–orbit coupling rest on a further run, with no atom moved and the spins started along c. All the others leave it out.", "Moments that are too large can reverse the polarisation's sign, as they do in iron.", "In our tests r²SCAN made most magnetic metals' net moments too large, a few by over half. A weak moment can be several times too large, and even a large one may not be real."], "caution": "Some of these results are doubtful; see the notes after them.", "values": {"magnetic_order": "ferromagnetic", "kind_of_order_is_decided_in_this_method": false, "net_moment_μB_per_formula_unit": 5.27, "magnetisation_T": 0.32, "site_moments_μB": {"Mn": 4.23, "Pt1": 0.23, "Pt3": 0.07, "Pt4": 0.14}, "spin_polarisation_at_fermi_level_percent": -22, "with_spin_orbit": {"sizes_of_spin_moments_μB": {"Mn": 4.22, "Pt": {"from": 0.02, "to": 0.19}}, "net_spin_moment_μB_per_formula_unit": 5.14}, "without_it_on_the_same_k_points": {"sizes_of_spin_moments_μB": {"Mn": 4.23, "Pt": {"from": 0.02, "to": 0.21}}, "net_spin_moment_μB_per_formula_unit": 5.19}, "list_of_orders": [{"order": "parallel spins", "energy_meV_per_magnetic_atom": 0}, {"order": "spins opposed in half of the Mn–Mn pairs at 4.00 Å, all at 5.65 Å and none at 12.08 Å", "energy_meV_per_magnetic_atom": 0.0}, {"order": "spins opposed in half of the Mn–Mn pairs at 4.00 Å, all at 5.65 Å and all at 12.08 Å", "energy_meV_per_magnetic_atom": 0.2}, {"order": "spins opposed in none of the Mn–Mn pairs at 4.00 Å, none at 5.65 Å and all at 12.08 Å", "energy_meV_per_magnetic_atom": 2.0}, {"order": "spins opposed in all of the Mn–Mn pairs at 4.00 Å, none at 5.65 Å and all at 12.08 Å", "energy_meV_per_magnetic_atom": 39}]}, "structure": {"cell": {"a": 3.998, "c": 12.083}, "sites": [["Mn", "1a", 0, 0, 0], ["Pt", "1c", 0.5, 0.5, 0], ["Pt", "2e", 0, 0.5, 0.5], ["Pt", "2h", 0.5, 0.5, 0.3354], ["Pt", "4i", 0, 0.5, 0.1599], ["Sb", "2g", 0, 0, 0.3204]], "relaxed_in": "r²SCAN", "starting_structure": "a calculated one from the Alexandria database"}, "ground_state": {"method": "r²SCAN", "program": "dft", "energy_above_hull_meV_per_atom": 62}, "notes_on_the_results": {"notes": ["By their coarse meshes of k-points, the list's energies can be several meV off.", "The polarisation is averaged over about 0.1 eV, and is negative since it favours the minority spin.", "The magnetic order is undecided, since the lowest states are too close to rank with confidence. One of them has opposed spins and no net moment, and the values are for another.", "This is the lowest state found from seven collinear starts. The list's distances and energies, per Mn, are from rougher runs with fewer k-points, on the structure relaxed from parallel spins. With the full k-points, and relaxed only where that promised a gain, the best other state lies 1.5 meV per Mn higher. The list leaves out further states, from +13.5 up."]}}